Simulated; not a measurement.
{"formula": "BaZrWO6", "space_group": "P-31c", "property": "a calculation that gave no result", "of": {"calculation": "a search for hops corrected by DFT", "settings": {"ion": "O", "by": "vacancy", "directions": 3}}, "method": {"name": "a search for hops corrected by DFT, for the crystal as relaxed in r²SCAN", "program": "UPET 0.3.1, and the DFT code"}, "notes": ["The remaining notes are on the crystal's structure and ground state.", "In a wide-gap oxide of Ti, V, Nb, Ta, Mo or W, the gap in r²SCAN is typically 0 to 15% below the measured edge of absorption, by our tests."], "structure": {"cell": {"a": 5.416, "c": 11.268}, "sites": [["Ba", "2b", 0, 0, 0], ["Zr", "2c", "1/3", "2/3", 0.25], ["W", "2d", "2/3", "1/3", 0.25], ["O", "12i", 0.0226, 0.4018, 0.6517]], "relaxed_in": "r²SCAN", "starting_structure": "a calculated one from the Alexandria database"}, "ground_state": {"method": "r²SCAN", "program": "dft", "energy_above_hull_meV_per_atom": 91, "magnetic_order": "none"}, "notes_on_the_results": {"notes": ["No barrier is given for O by vacancies in all three directions, since one candidate hop's saddle wasn't reached or wasn't sought, and the learned potential's rough energy halfway along it, 0.14 eV in this supercell, leaves open that this hop gives a lower path, once 0.30 eV is allowed for that energy's error. The search ran in the learned potential PET-MAD, in a supercell of 54 atoms that repeats every 9.4 Å, with the crystal's lattice held. The vacancy is made by removing O²⁻, against a uniform background charge. Energies are counted from the vacancy's lowest form, and the potential's values, in the same supercell, are in brackets. Those values and all of the potential's other figures below come from structures that the potential relaxed and DFT didn't. The hop calculated in r²SCAN is one of 4.02 Å, with its saddle at 2.19 eV (2.35). The potential's own energies, on structures that it relaxed and DFT didn't, give 2.35 eV in this supercell. Taken as they stand, DFT's give a path in all three directions at 2.19 eV. That figure is at best an upper limit, and doesn't count as a value. The path also needs 2 other kinds of hop, with lower saddles, which only the potential calculated. In the supercell the potential has 1.21 eV for the saddle that limits its own easiest path, and on the same structures, with no atom moved, a second potential, PET-OMat, has 1.53 eV."]}, "run_times": {"this_calculation": ["The learned potential PET-MAD, relaxations and nudged elastic bands for a vacancy's hops, then single points of the smaller cell in PET-OMat (53 atoms, at least 10 paths, minima and saddles relaxed again with 323 atoms): 1.9 h on 16 vCPUs (AMD EPYC).", "The learned potential PET-MAD, finite-difference Hessian to precondition DFT's steps, 2 runs (53 atoms): 33 to 35 s each on 4 vCPUs (Intel Xeon).", "r²SCAN single point, 6 runs (53 atoms, 1 k-point, charged cell): 18 to 26 s each on 4 vCPUs (Intel Xeon), summing to 2.1 min.", "Together these used 30 vCPU-hours."]}}